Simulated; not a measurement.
{"formula": "Tl2S", "space_group": "R3", "property": "a calculation that gave no result", "of": "a U for most anions' p and metals' d shells, and the gap", "method": {"name": "ACBN0, starting from the crystal as relaxed in r²SCAN+rVV10", "program": "Octopus 16.4", "in_general": "ACBN0 gives most anions' p shells and most metals' filled or filling d shells a U, from their Hartree–Fock energy, self-consistently in PBEsol without spin–orbit coupling. Its orbitals aren't orthogonalised, which can change gaps by 1 eV. A magnet starts from its ground state's order, and its orbitals' states aren't searched. On 67 crystals, four magnetic, our tests missed measured gaps by 0.5 eV on average, and by up to 2.4. Our own scripts read the gaps from them."}, "notes": ["Its times may leave out other runs that it had begun."], "structure": {"cell": {"a": 12.185, "c": 18.175}, "sites": [["Tl", "9b", 0.0758, 0.8754, 0], ["Tl", "9b", 0.0918, 0.5611, 0.9788], ["Tl", "9b", 0.0926, 0.5666, 0.3093], ["Tl", "9b", 0.197, 0.4231, 0.8488], ["Tl", "9b", 0.202, 0.0775, 0.8268], ["Tl", "9b", 0.2041, 0.0809, 0.4933], ["S", "3a", 0, 0, 0.1147], ["S", "3a", 0, 0, 0.3818], ["S", "3a", 0, 0, 0.7142], ["S", "9b", 0.0021, 0.6601, 0.1021], ["S", "9b", 0.0074, 0.3413, 0.7239]], "relaxed_in": "r²SCAN+rVV10", "starting_structure": "a measured one from the Crystallography Open Database"}, "notes_on_the_results": {"notes": ["The calculation was stopped at our limit on time or memory, which doesn't show that ACBN0 fails here."]}, "run_times": {"this_calculation": ["Octopus, PBEsol ACBN0 self-consistent DFT+U ground state, unfinished (27 atoms, 2×2×2 k-mesh, 56×56×56 real-space grid): 5.8 h on 32 vCPUs (Intel Xeon)."]}}